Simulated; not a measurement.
{"property": "capture of carriers at a defect's level", "host": "β-Ga₂O₃", "formula": "Ga2O3", "space_group": "C2/m", "defect": "Fe on a site of Ga next to Sn on a site of Ga", "symbol": "Fe_Ga–Sn_Ga", "level": "(+1/0)", "lies_on": "site 2 of Ga's 2 kinds (6 O at a mean 2.00 Å in the crystal) and site 2 of Ga's 2 kinds (6 O at a mean 2.00 Å in the crystal)", "series": ["Capture at the levels of Fe_Ga–Sn_Ga in β-Ga₂O₃", "Capture at the (+1/0) level of Fe_Ga in β-Ga₂O₃, alone and with a neighbouring defect", "Capture at the (+1/0) level of Sn_Ga in β-Ga₂O₃, alone and with a neighbouring defect"], "method": "Every value is calculated by DFT, and not measured, in our plane-wave PAW DFT code. Each is under its method's name: the screened hybrid HSE06; DD-r²SCAN, which is r²SCAN with a share of 1/ε∞ = 0.265 of unscreened exact exchange; the middle-range hybrid HISS; or plain r²SCAN, whose gap is too narrow. The cell has 170 sites, on r²SCAN's lattice, with one mean-value k-point and smooth cutoffs centred on 510 eV (HSE06 and HISS) and 540 eV (DD-r²SCAN and r²SCAN). Each charge's start came from a search of many sites, shapes and spins in r²SCAN and HSE06, on an earlier build. HSE06 relaxed those starts. To find two states that a downhill path joins, one charge's structure is then given the other charge and relaxed. Each method relaxed both states at those spins, and followed each along the line through the minima, with closed shells kept unpolarised. Lower electronic states were searched for at both minima's structures, and not at the other points. The points take a looser SCF tolerance than the default, which moved a test's energy by under 0.2 meV. Where the carrier leaves its orbital on the defect, the difference of the two curves is extended as a straight line. Levels have Kumagai and Oba's correction (Phys. Rev. B 89, 195205), and count from that method's own band edges. The ions beyond the cell are added, as a second vibration that a point charge displaces, to the relaxation energies, Huang–Rhys factors, light, barriers and cross-sections. Cross-sections follow Alkauskas, Yan and Van de Walle (Phys. Rev. B 90, 075202), on each method's anharmonic curves. All take HSE06's electron–phonon coupling with the bands within 26 meV of the edge, uncorrected for the cell's charge, and a point charge's Sommerfeld factor at HSE06's harmonic mean mass. That analysis is by our own code. There is no spin–orbit coupling, dispersion term, vibrational entropy or narrowing of the gap by vibrations.", "lab_check": {"result": "This kind missed most of the marks that were set before it was compared with measurements. Only its levels passed. The figures are HSE06's, mostly for Si, Ge and GaN, and no gate oxide or silicon nitride was checked.", "levels": "Passed in HSE06 and DD-r²SCAN, and missed in the other two. 55 of 57 were found, and missed by 0.13 eV on average (10% of the gap), and by up to 0.67. DD-r²SCAN's missed by 0.13, HISS's by 0.18 and r²SCAN's by 0.28. Differences within a host missed by 0.14 eV, which is 90% of their mean size, though those over 0.2 eV had the right sign in 93% of pairs. The only three in oxides (Ga₂O₃ and ZnO) were all about 0.4 eV too shallow (34 to 71% of their depth). HSE06's gaps of GaN and AlN are 8% too narrow, and the other hybrids' 5 to 16% too wide. Oxides' gaps may be further off.", "relaxation_energies": "Missed. 20 were too large by 0.17 eV on average (53% of the measured mean), as an offset and not a factor, and the other hybrids' were larger still. In GaN about 0.07 eV of that comes from how the measured ones are defined. Changes within a host were good to 28%, and those over 0.1 eV had the right sign in 96% of pairs. Ten phonon energies were 37% too low, largely as they leave out the ions beyond the cell.", "light": "Missed. All 16 energies were too low, by 0.45 eV on average (17%; DD-r²SCAN's missed by 12% and HISS's by 11%) and by up to 1.3 in ZnO, though changes over 0.2 eV within a host all had the right sign. Ten widths in GaN were within 11% on average, but their order was unreliable.", "cross_sections": "Missed badly. 30 of 44 got a value. The 16 that release under three times their relaxation energy were off by a median factor of 10, and by up to 10⁵. The other 14 were off by a median factor of about 6,000, and by up to 10¹⁰ or more, nearly all too low, as were all 7 at attractive centres.", "barriers": "Missed. The cross-sections' own had a value for only 11, which missed by 0.02 eV on average, or as much as their size. Of the 16 classical barriers on the curves, 8 were under 0.1 eV, and the rest were 0.12 to 2.3 eV. So a high barrier or a small cross-section here doesn't show that the real capture is slow."}, "known_error": "A random sample, of 69 levels of 25 defects, was repeated in HSE06 in a cell about twice as large, at one k-point. In gaps over 2 eV the levels moved by 0.3% of the gap on average, the relaxation energies by 1.5% of their mean and the barriers by 5% of theirs. In narrower gaps those were 1.3%, 7% and 27%, the last mostly in a few cases. Cross-sections typically moved under twofold, but at worst by over 10⁵ (in Ge). By the later, fuller set of those repeats, about one in nine distances between the minima, and one in seven Huang–Rhys factors, moved by 10% or more. Searching 26 crossings in all coordinates changed their barriers by about 20% of their mean, and lowered 5 by over 0.1 eV. In a small cell, VASP's HSE06 repeated 172 sums of the two relaxation energies to 0.3% of their mean in the wider gaps, and to 0.5% in the narrower. In one more it ended in another electronic state, and was 55% higher. A barrier that rests on an extended curve is rough. Searching 61 defects again, with three times the random moves, found a lower state at 7 of their 183 stable charges (4%).", "definitions": "Q is the mass-weighted distance along the straight line from the higher charge's minimum (x = 0) to the lower's (x = 1). A charge's relaxation energy is its energy at the other's structure above its own minimum. Its phonon energy is from the cell's curvature along Q about that minimum, and its Huang–Rhys factor counts the phonons in its relaxation. A barrier on the curves is the least classical energy at which the two states meet, with the carrier at its band's edge. Tunnelling or a crossing off the line can make a real activation energy far lower, and a repulsive centre's field adds to it. Marcus's is (released − λ)²/4λ, for the mean relaxation energy λ, where the two are within twofold. A capture is inverted if it releases more than the final charge's relaxation energy. Light's energies are vertical ones, between the level and that band's edge. They're given where they lie in the gap and both charges keep the carrier on the defect, and don't show that it glows. A width is at half height, for a Gaussian. It takes one vibration along the line for all those in the cell, and so is narrower than they would give wherever soft and stiff ones both take part. A cross-section is for direct capture by many phonons alone, into one final structure, and is the coefficient over √(3kT/m), with the density-of-states mass. It leaves out capture through excited or hydrogen-like states, other vibrations, Auger capture and light, so a real one can be far larger. The carrier is taken to be in its band, though many oxides trap holes by themselves. A host's atom between the sites, with an empty site beside it, has sometimes just swung aside by about 1 Å, with its bonds whole. A small v is a vacancy.", "notes_with_values_in_HSE06_unless_they_name_another_method": ["In this host HSE06 traps a hole with no defect, about 0.24 eV from its band's edge. So a defect binds one only by as much as its level is deeper than that."], "band_gap_eV": {"HSE06": 4.21, "DD-r²SCAN": 5.54, "HISS": 5.39, "r²SCAN": 3.02}, "level_above_valence_band_eV": {"HSE06": 3.33, "DD-r²SCAN": 4.12, "HISS": 3.64, "r²SCAN": 2.76}, "distance_between_the_minima_u½Å": {"HSE06": 1.45, "DD-r²SCAN": 1.47, "HISS": 1.47, "r²SCAN": 1.35}, "longest_move_of_an_atom_Å": {"HSE06": 0.14, "DD-r²SCAN": 0.14, "HISS": 0.14, "r²SCAN": 0.12}, "part_of_each_relaxation_energy_from_ions_beyond_the_cell_eV": 0.3, "states": [{"charge": 1, "net_spin_μB": 5, "structure_in_HSE06": "One Fe lies on a 6-fold site of Ga, with 6 O at 1.93 to 2.17 Å. One Sn lies on a 6-fold site of Ga, with 6 O at 2.01 to 2.10 Å. Those two atoms are 3.19 Å apart.", "relaxation_energy_eV": {"HSE06": 0.98, "DD-r²SCAN": 1.05, "HISS": 1.07, "r²SCAN": 0.8}, "phonon_energy_meV": {"HSE06": 54, "DD-r²SCAN": 56, "HISS": 57, "r²SCAN": 50}, "Huang_Rhys_factor": {"HSE06": 16.0, "DD-r²SCAN": 17.0, "HISS": 17.0, "r²SCAN": 14.0}}, {"charge": 0, "net_spin_μB": 4, "structure_in_HSE06": "One Fe lies on a 6-fold site of Ga, with 6 O at 1.98 to 2.26 Å. One Sn lies on a 6-fold site of Ga, with 6 O at 2.02 to 2.10 Å. Those two atoms are 3.17 Å apart.", "relaxation_is_a_rough_one_from_an_extended_curve_in": "r²SCAN", "relaxation_energy_eV": {"HSE06": 0.94, "DD-r²SCAN": 1.01, "HISS": 1.04, "r²SCAN": 0.66}, "phonon_energy_meV": {"HSE06": 50, "DD-r²SCAN": 51, "HISS": 52, "r²SCAN": 40}, "Huang_Rhys_factor": {"HSE06": 17.0, "DD-r²SCAN": 18.0, "HISS": 18.0, "r²SCAN": 13.0}}], "electron_capture": {"reaction": "Fe_Ga–Sn_Ga(+1) + e⁻ → Fe_Ga–Sn_Ga(0)", "centre": "attractive", "energy_released_eV": {"HSE06": 0.88, "DD-r²SCAN": 1.42, "HISS": 1.75, "r²SCAN": 0.26}, "barrier_rests_on_an_extended_curve_in": "r²SCAN", "barrier_on_the_curves_eV": {"HSE06": 0.0, "DD-r²SCAN": 0.04, "r²SCAN": 0.06}, "Marcus's_barrier_eV": {"HSE06": 0.0, "DD-r²SCAN": 0.04, "HISS": 0.11, "r²SCAN": 0.08}, "emitted_light_eV": {"DD-r²SCAN": 0.41, "HISS": 0.71}, "absorbed_light_that_frees_the_carrier_eV": {"HSE06": 1.86, "DD-r²SCAN": 2.46, "HISS": 2.83, "r²SCAN": 1.07}, "doubts_on_the_cross_section": "An attractive centre often captures much faster through its hydrogen-like states.", "direct_multiphonon_cross_section_at_300_K_cm²": {"HSE06": 3.9e-15, "DD-r²SCAN": 1.8e-15, "HISS": 3.1e-16, "r²SCAN": 4.3e-16}, "its_range_among_the_hybrids_in_decades": 1.1, "in_HSE06": {"coupling_eV_per_u½Å": 0.015, "coupling_taken_at": "Fe_Ga–Sn_Ga(0)", "Sommerfeld_factor_at_300_K": 7.7, "coefficient_at_300_K_cm³_per_s": 8.8e-08, "cross_section_cm²": {"150 K": 8.5e-15, "450 K": 2.4e-15}, "its_activation_energy_near_300_K_eV": -0.03}}, "hole_capture": {"reaction": "Fe_Ga–Sn_Ga(0) + h⁺ → Fe_Ga–Sn_Ga(+1)", "centre": "neutral", "energy_released_eV": {"HSE06": 3.33, "DD-r²SCAN": 4.12, "HISS": 3.64, "r²SCAN": 2.76}, "Marcus's_barrier_eV": {"HSE06": 1.46, "DD-r²SCAN": 2.33, "HISS": 1.57, "r²SCAN": 1.4}, "emitted_light_eV": {"HSE06": 2.35, "DD-r²SCAN": 3.08, "HISS": 2.56, "r²SCAN": 1.96}, "its_width_at_0_K_eV": {"HSE06": 0.57, "DD-r²SCAN": 0.59, "HISS": 0.6, "r²SCAN": 0.53}, "absorbed_light_that_frees_the_carrier_eV": {"DD-r²SCAN": 5.13, "HISS": 4.68}, "doubts_on_the_cross_section": "In HSE06 the capture releases over three times its relaxation energy, where one vibration gives far too little, and other routes usually take over.", "direct_multiphonon_cross_section_at_300_K_cm²": {"HSE06": "under 1e-24", "DD-r²SCAN": "under 1e-24", "HISS": "under 1e-24", "r²SCAN": 1.5e-24}, "in_HSE06": {"coupling_eV_per_u½Å": 0.0071, "coupling_taken_at": "Fe_Ga–Sn_Ga(+1)", "Sommerfeld_factor_at_300_K": 1.0}}, "agreement_between_methods": {"the_level_lies": {"in the gap's upper half": "HSE06, DD-r²SCAN, HISS and r²SCAN"}, "the_lower_barrier_on_the_curves_is": {"the electron's": "HSE06, DD-r²SCAN, HISS and r²SCAN"}, "the_electron's_capture_is": {"not inverted": "HSE06 and r²SCAN", "inverted": "DD-r²SCAN and HISS"}, "the_hole's_capture_is": {"inverted": "HSE06, DD-r²SCAN, HISS and r²SCAN"}, "range_of_λ_among_the_hybrids_as_percent_of_its_mean": 10}, "atoms_in_HSE06": {"orbital_that_takes_the_carrier": "By Löwdin's projections at x = 0.5 and one k-point, which can make like atoms differ, it has 93% on Fe1 (mostly d), and 0% on the half of the atoms that is furthest from the defect.", "bonds_and_near_distances_that_change_most_Å_from_+1_to_0": ["O1–Fe1 1.927 → 2.051", "O3–Fe1 1.955 → 2.071", "O10–Fe1 2.119 → 2.224", "O7–Fe1 2.175 → 2.261", "O1–Ga1 1.953 → 1.892", "Ga1–O10 2.084 → 2.025"], "columns": "atom | place at x = 0, in Å from the defect's middle | move to x = 1, in Å | moments at x = 0 and 1, in μB | Bader charges likewise", "nearest_atoms": ["Fe1 | -0.89 -0.77 -1.07 | 0.00 0.01 0.01 | 4.23 3.63 | 1.97 1.47", "Sn1 | 0.89 0.77 1.07 | -0.01 0.00 -0.01 | 0.01 0.01 | 2.61 2.61", "O1 | -0.50 -2.30 -2.19 | 0.08 -0.10 -0.03 | 0.15 0.06 | -1.31 -1.34", "O2 | -2.80 -0.74 -1.35 | -0.04 0.01 -0.01 | 0.13 0.07 | -1.32 -1.35", "O3 | -0.52 0.80 -2.17 | 0.08 0.11 -0.03 | 0.14 0.05 | -1.32 -1.34", "O4 | 2.87 0.78 1.44 | -0.01 0.01 0.01 | 0.00 0.00 | -1.34 -1.34", "O5 | 0.54 -0.81 2.28 | -0.02 0.00 0.01 | 0.00 0.00 | -1.33 -1.33", "O6 | 0.55 2.36 2.28 | 0.02 0.01 0.01 | 0.00 0.00 | -1.33 -1.33", "O8 | 1.07 -0.76 -0.33 | 0.04 -0.01 0.04 | 0.07 0.05 | -1.34 -1.35", "O10 | -0.99 -2.28 0.41 | 0.01 -0.11 0.03 | 0.08 0.03 | -1.34 -1.35", "Ga1 | -0.85 -3.81 -1.00 | 0.00 0.01 -0.01 | 0.01 0.00 | 2.05 2.05"]}, "curves_in_HSE06": {"columns": "x | Q in u½Å | the cell's energy in eV above its own minimum, of Fe_Ga–Sn_Ga(+1) | of Fe_Ga–Sn_Ga(0). Brackets mark a point that the curve leaves out, as one charge's electrons are changing their state there or before it, and a dash one that wasn't obtained.", "points": ["-1.76 | -2.55 | 2.615 | –", "-1.32 | -1.91 | 1.414 | –", "-0.88 | -1.28 | 0.613 | –", "-0.44 | -0.64 | 0.149 | (1.323)", "0.00 | 0.00 | 0.000 | 0.645", "0.25 | 0.36 | 0.045 | 0.359", "0.50 | 0.72 | 0.176 | 0.158", "0.75 | 1.08 | 0.390 | 0.039", "1.00 | 1.45 | 0.679 | 0.000", "1.47 | 2.13 | 1.422 | 0.134", "2.01 | 2.90 | 2.534 | 0.588", "2.57 | 3.72 | 3.980 | 1.386", "3.18 | 4.60 | 5.812 | 2.584"]}, "host_crystal": {"primitive_cell_Å": ["0.0000 3.0398 0.0000", "-1.3888 0.0000 5.6410", "6.1283 -1.5199 0.0022"], "supercell_matrix": [[-2, -2, -1], [-4, 1, 0], [1, -1, -2]], "nearest_image_Å": 12.6, "means_over_directions_in_r²SCAN": {"optical_permittivity": 3.78, "static_permittivity": 11.0, "mean_longitudinal_optical_phonon_meV": 80}, "masses_of_one_band_and_valley_in_HSE06": {"electron": {"density_of_states": 0.27, "harmonic_mean": 0.27}, "hole": {"density_of_states": 3.7, "harmonic_mean": 3.6}}}, "run_times": ["HSE06 relaxation and search for lower electronic states in our DFT code, 3 runs (170 atoms): 29 to 52 s each on one H100.", "HSE06 in our DFT code: both charges' relaxations, the points of both curves, and the searches for lower electronic states (170 atoms): 356 s on one H100.", "HSE06 relaxation of the perfect supercell, and band edges in the primitive cell, in our DFT code (170 atoms): 19 s on one H200.", "HSE06 electron–phonon couplings with the band edges in our DFT code (170 atoms): 233 s on one H100.", "DD-r²SCAN in our DFT code: both charges' relaxations, the points of both curves, and the searches for lower electronic states (170 atoms): 398 s on one H100.", "DD-r²SCAN relaxation of the perfect supercell, and band edges in the primitive cell, in our DFT code (170 atoms): 17 s on one H200.", "HISS in our DFT code: both charges' relaxations, the points of both curves, and the searches for lower electronic states (170 atoms): 419 s on one H100.", "HISS relaxation of the perfect supercell, and band edges in the primitive cell, in our DFT code (170 atoms): 51 s on one H200.", "r²SCAN in our DFT code: both charges' relaxations, the points of both curves, and the searches for lower electronic states (170 atoms): 1,955 s on 32 vCPUs (AMD EPYC 9755).", "r²SCAN relaxation of the perfect supercell, and band edges in the primitive cell, in our DFT code (170 atoms): 20 s on 32 vCPUs (AMD EPYC)."]}